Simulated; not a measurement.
{"formula": "MgAl2Se4", "space_group": "R-3m", "property": "infrared spectrum", "method": {"name": "r²SCAN+rVV10, from the harmonic vibrations at Γ and the Born charges, with the response to a field in r²SCAN", "program": "dft", "known_error": "In our tests of r²SCAN on 200 measured infrared and Raman lines of 41 crystals, half of the frequencies were within 1.6% and nine in ten within 7%, soft ones worst, but no intensity was compared with a measurement."}, "notes": ["By symmetry, the optical modes are 3A1g + 3Eg, seen in Raman spectra alone; and 3A2u + 3Eu, seen in infrared spectra alone.", "Only a few kinds of bond are examined in naming a mode's motion, so it may also stretch others.", "The lines are at their harmonic, transverse frequencies. Stability away from Γ wasn't calculated. Intensities are areas, averaged over directions and for a mole of the formula as it's written. A relative one has the largest as 100, and is null where symmetry forbids the line. Brackets give the direction of the field that is absorbed. Only the main shares of the kinetic energy are given.", "The remaining notes are on the crystal's structure and ground state.", "The gap in r²SCAN+rVV10 is typically 20 to 30% too narrow, by our tests."], "caution": "The crystal's structure or ground state is in some doubt; see the notes after the results.", "structure": {"cell": {"a": 3.875, "c": 38.693}, "sites": [["Mg", "3a", 0, 0, 0], ["Al", "6c", 0, 0, 0.2372], ["Se", "6c", 0, 0, 0.1234], ["Se", "6c", 0, 0, 0.2962]], "relaxed_in": "r²SCAN+rVV10", "starting_structure": "a calculated one from the Materials Project"}, "values": {"infrared_active_lines": 6, "strongest_line_cm-1": 284, "its_intensity_km_per_mol": 1363, "total_intensity_km_per_mol": 2328, "highest_polar_longitudinal_frequency_cm-1": 481, "lines": [{"frequency_cm-1": 42, "symmetry": "Eg", "relative_intensity": null, "raman_active": true, "kinetic_energy": "Se 76%, Al 24%"}, {"frequency_cm-1": 50, "symmetry": "Eu (⊥ c)", "relative_intensity": 0, "raman_active": false, "kinetic_energy": "Se 80%"}, {"frequency_cm-1": 94, "symmetry": "A1g", "relative_intensity": null, "raman_active": true, "kinetic_energy": "Se 88%"}, {"frequency_cm-1": 106, "symmetry": "Eg", "relative_intensity": null, "raman_active": true, "kinetic_energy": "Se 100%"}, {"frequency_cm-1": 172, "symmetry": "A2u (∥ c)", "relative_intensity": 0, "raman_active": false, "kinetic_energy": "Se 89%"}, {"frequency_cm-1": 207, "symmetry": "A1g", "relative_intensity": null, "raman_active": true, "kinetic_energy": "Se 95%"}, {"frequency_cm-1": 253, "symmetry": "Eu (⊥ c)", "relative_intensity": 25, "raman_active": false, "kinetic_energy": "Mg 84%, Se 15%"}, {"frequency_cm-1": 284, "symmetry": "Eg", "relative_intensity": null, "raman_active": true, "kinetic_energy": "Al 75%, Se 25%", "motion": "stretches Al–Se"}, {"frequency_cm-1": 284, "symmetry": "Eu (⊥ c)", "relative_intensity": 100, "raman_active": false, "kinetic_energy": "Al 74%, Se 24%", "motion": "stretches Al–Se"}, {"frequency_cm-1": 308, "symmetry": "A2u (∥ c)", "relative_intensity": 15, "raman_active": false, "kinetic_energy": "Mg 83%, Se 17%"}, {"frequency_cm-1": 453, "symmetry": "A2u (∥ c)", "relative_intensity": 29, "raman_active": false, "kinetic_energy": "Al 85%", "motion": "stretches Al–Se"}, {"frequency_cm-1": 480, "symmetry": "A1g", "relative_intensity": null, "raman_active": true, "kinetic_energy": "Al 83%, Se 17%", "motion": "stretches Al–Se"}]}, "ground_state": {"method": "r²SCAN+rVV10", "program": "dft", "energy_above_hull_meV_per_atom": 23, "magnetic_order": "none"}, "notes_on_the_results": {"notes": ["The Born charges, as means over directions and each element's atoms, are 2.18 for Mg, 2.41 for Al and −1.75 for Se. A line's dipole needn't follow from the mean Born charges, since their principal values run from −2.18 to −0.93 for Se.", "The remaining notes are on the crystal's structure and ground state.", "The crystal lies 23 meV per atom above another structure of this formula, one built by analogy with a form of ZnAl₂Se₄, in space group I-4."]}, "run_times": {"this_property": ["r²SCAN+rVV10 finite-difference Γ-point phonons with their ground state (7 atoms, 98 k-points): 21 s on 16 vCPUs (AMD EPYC).", "r²SCAN DFPT permittivity and Born charges with their ground state (7 atoms, 98 k-points, 392-point k-mesh for the density and further k-points of its own for the field's response): 73 s on 4 vCPUs (AMD EPYC).", "Together these used 10 vCPU-minutes."]}}